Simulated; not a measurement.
{"formula": "Y4AuPSe2", "space_group": "P2/m", "property": "plasma frequency and Fermi velocity", "method": {"name": "r²SCAN", "program": "The DFT code and BoltzTraP2 26.3.1", "known_error": "In our tests on 28 metals, its plasma frequencies missed the measured ones by 13% in the median and were mostly too high, most of all in the magnets Fe and FeSn, at 1.7 and 2.6 times the measured."}, "notes": ["BoltzTraP2 interpolated the bands from 2124 irreducible k-points. The sums over the Fermi surface are at 300 K, without spin–orbit coupling. The plasma frequency is Drude's, unscreened. All electrons are taken to have one mean free path λ, which isn't calculated. Correlations that make electrons heavier are left out."], "values": {"plasma_frequency_eV": 2.68, "rms_fermi_velocity_1e5_m_per_s": 3.7, "resistivity_times_mean_free_path_1e-16_ohm_m2": 26.5, "lowest_plasma_frequency_eV": 2.36, "highest_plasma_frequency_eV": 2.89, "resistivity_times_mean_free_path_along_best_axis_1e-16_ohm_m2": 23.6, "resistivity_times_mean_free_path_along_worst_axis_1e-16_ohm_m2": 32.4}, "structure": {"cell": {"a": 7.142, "b": 4.025, "c": 7.128, "beta": 108.63}, "sites": [["Y", "2m", 0.2357, 0, 0.7379], ["Y", "2n", 0.2423, 0.5, 0.2536], ["Au", "1a", 0, 0, 0], ["P", "1f", 0, 0.5, 0.5], ["Se", "1e", 0.5, 0.5, 0], ["Se", "1g", 0.5, 0, 0.5]], "relaxed_in": "r²SCAN", "starting_structure": "a calculated one from the Alexandria database"}, "ground_state": {"method": "r²SCAN", "program": "dft", "energy_above_hull_meV_per_atom": 69, "magnetic_order": "none"}, "notes_on_the_results": {"notes": ["The plasma frequency is 2.89 eV at 14° from a, 2.78 at 14° from the normal to the ab plane and 2.36 along b, with a root mean square of 2.68. On their own k-mesh, these sums have 0.49 states per eV and atom at the Fermi level.", "The resistivity times λ is 23.6 × 10⁻¹⁶ Ω m² at 15° from a, 24.9 at 15° from the normal to the ab plane and 32.4 along b, with a harmonic mean of 26.5."]}, "run_times": {"this_property": ["r²SCAN single point with band energies, 7 runs (8 atoms, 240 k-points): from 11 s (bands at 288 k-points) to 35 s (bands at 2,124 k-points) on 16 vCPUs, summing to 1.9 min.", "BoltzTraP2, band interpolation and Boltzmann transport, 4 runs (8 atoms, 4 bands): from 2 s (113 irreducible k-points) to 18 s (2,124 irreducible k-points) on 4 vCPUs (AMD EPYC), summing to 26 s.", "Together these used 32 vCPU-minutes."]}}